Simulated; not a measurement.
{"formula": "AgInS2", "space_group": "Pna2_1", "property": "pair of antisites", "of": {"defect": "Ag and In on each other's sites", "charge": 0}, "method": {"name": "r²SCAN supercell, relaxed in a fixed cell", "program": "dft", "known_error": "It wasn't checked against measurement; in our tests larger cells changed it by up to 0.52 eV, and may change it by more where the two atoms aren't neighbours or leave their sites."}, "notes": ["Two nearby atoms of unlike elements, from among Ag and In, were exchanged in a supercell of 64 atoms that repeats every 12.8 Å, and all atoms were relaxed in the fixed cell.", "Only the neutral defect was calculated, though in a crystal with a gap a charged one may cost less.", "The remaining notes are on the crystal's structure and ground state.", "r²SCAN puts Cu's and Ag's filled d levels too high, so such a compound's gap is typically 0.6 to 1.1 eV too narrow, and can close."], "values": {"energy_to_exchange_two_nearby_atoms_eV": 1.18}, "structure": {"cell": {"a": 7.049, "b": 8.297, "c": 6.744}, "sites": [["Ag", "4a", 0.0883, 0.124, 0], ["In", "4a", 0.0771, 0.6258, -0.0046], ["S", "4a", 0.0719, 0.6217, 0.3637], ["S", "4a", 0.0892, 0.1285, 0.3786]], "relaxed_in": "r²SCAN", "starting_structure": "a measured one from the Crystallography Open Database"}, "ground_state": {"method": "r²SCAN", "program": "dft", "energy_above_hull_meV_per_atom": 0, "magnetic_order": "none"}, "notes_on_the_results": {"notes": ["The cheapest pair is Ag–In (4.02 Å), whose exchange takes 1.18 eV.", "The mean distance to the atoms that were nearest to each site goes from 2.56 to 2.51 Å with In on Ag's site (4 S) and from 2.48 to 2.53 Å with Ag on In's site (4 S).", "The crystal's gap in r²SCAN is 0.97 eV, and the swap leaves 4.0 electrons in it, about 0.3 eV above the valence band.", "A learned potential (PET-OMat) gave DFT its first guesses, and found no other low minimum by pushing the atoms around this pair, leaving aside any in which it goes back. Also relaxed: Ag–In (4.09 Å), 0.03 eV higher; Ag–In (4.15 Å), 0.04 eV higher; Ag–In (4.10 Å), 0.04 eV higher; Ag–In (4.16 Å), 0.04 eV higher; Ag–In (4.13 Å), 0.05 eV higher."]}, "run_times": {"this_property": ["The learned potential PET-OMat, relaxations of a supercell with an antisite pair (64 atoms, 6 defect positions): 36 s on 16 vCPUs (AMD EPYC).", "r²SCAN relaxation in a fixed cell, 7 runs (64 atoms, 2×2×2 k-mesh): from 24 s (4 steps) to 56 s (5 steps) on 16 vCPUs, summing to 4.0 min.", "r²SCAN single point, 18 runs (64 atoms): from 31 s (2×2×2 k-mesh, spin-polarised) to 2.6 min (3×3×3 k-mesh) on 16 vCPUs, summing to 24 min.", "r²SCAN single point, 2 runs (16 atoms): 14 s (32 k-points) and 27 s (108 k-points) on 4 vCPUs.", "Together these used 7.6 vCPU-hours.", "Its runs, timed or not, include those on the perfect crystal."]}}